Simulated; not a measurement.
{"formula": "Tl6TeO12", "space_group": "R-3", "property": "lattice thermal conductivity", "of": {"temperature_K": 300}, "method": {"name": "the phonons' Boltzmann equation with three-phonon, four-phonon and isotope scattering but none by electrons, and wave-like tunnelling between branches, on forces from r²SCAN", "program": "The DFT code, phono3py 4.13 and FourPhonon 1.3, with our own scripts for the force constants", "known_error": "In our test of r²SCAN near 300 K on 44 crystals that are bonded in three dimensions, it lay typically 13% above single crystals' measured values and 50% above polycrystals', and one in ten was off by a factor of 2. None of those was a metal or a magnet, or held hydrogen."}, "notes": ["The conductivity is a mean over directions, for the perfect lattice as it is at 0 K, whether or not that survives to this temperature.", "The force constants were fitted to the forces in 74 randomly displaced supercells, without the long-range forces of Born charges, which need a gap.", "In r²SCAN the crystal has no gap, or one of under 0.1 eV. Heat that electrons carry, which is most of a good metal's, is left out, and so is their scattering of phonons. In our test, InAs, InSb and black phosphorus, whose calculated gaps are under 0.1 eV, came within 13% of their measured conductivities. Cu, TiC and θ-TaN came within 15% of the lattice's part in published calculations that have that scattering, but W was 4 times as high. Al was about 2 to 3.5 times as high as published even without it. TiN, HfN, TaC and NbC, which were checked for their high values, were 4 to 9 times as high as published lattice parts.", "The strongest bonds set the cubic forces' share, which says little of a loosely held atom.", "The carriers' medians are weighted by the heat that each mode carries, and that of the free path needn't be the product of the other two. These medians follow whichever modes still carry the heat, so more scattering can raise them.", "Branches are counted from the lowest at each wavevector.", "The phonons' mesh has 375 wavevectors, and a listed mode's share of the heat is that of all its equivalent wavevectors together. The modes nearest Γ also stand for the longer waves that the mesh misses, so their shares, and those of the lowest frequencies, depend on the mesh.", "Tunnelling between branches is in the conductivity, and is left out of the shares of the heat and of the medians.", "The heat capacity and the diffusivity too are the vibrations' alone.", "The supercells' electrons are smeared by 0.2 eV, which weakens any anomaly that comes from the Fermi surface.", "Wavevectors q are in the reciprocal axes of the conventional cell.", "The vibrations are calculated without spin–orbit coupling, which can shift them with such heavy atoms."], "caution": "The crystal's structure or ground state is in some doubt; see the notes after the results.", "structure": {"cell": {"a": 9.711, "c": 9.519}, "sites": [["Tl", "18f", 0.0445, 0.2581, 0.6509], ["Te", "3a", 0, 0, 0], ["O", "18f", 0.0226, 0.2244, 0.399], ["O", "18f", 0.0387, 0.1833, 0.8885]], "relaxed_in": "r²SCAN", "starting_structure": "a measured one from the Crystallography Open Database"}, "values": {"conductivity_W_per_m_K": 2.8, "conductivity_by_axis_W_per_m_K": {"a": 2.9, "b": 2.9, "c": 2.8}, "isotopically_pure_conductivity_W_per_m_K": 2.8, "conductivity_in_100_nm_grains_W_per_m_K": 1.9, "conductivity_by_axis_within_one_100_nm_grain_W_per_m_K": {"a": 2.0, "b": 2.0, "c": 1.9}, "frequency_below_which_heat_is_carried_in_100_nm_grains_cm-1": {"50%": 46, "90%": 333}, "percent_of_heat_by_the_lowest_three_branches_in_100_nm_grains": 65, "lattice_thermal_diffusivity_mm2_per_s": 1.1, "isochoric_heat_capacity_MJ_per_m3_K": 2.49, "heat_carriers": {"median_free_path_nm": 50, "median_speed_km_per_s": 2.0, "median_lifetime_ps": 16, "percent_of_heat_capacity_that_carries_half_the_heat": 0.36}, "frequency_below_which_heat_is_carried_cm-1": {"50%": 36, "90%": 136}, "percent_of_heat_by_frequency_cm-1": {"0 to 50": 73, "50 to 100": 14, "100 to 150": 4, "150 to 200": 1, "200 to 250": 0, "250 to 300": 1, "300 to 350": 1, "350 to 400": 3, "over 400": 3}, "percent_of_heat_by_branch": {"1": 20, "2": 37, "3": 20, "4": 2, "5": 1, "6": 1, "7 to 57": 19}, "modes_that_carry_the_most_heat": [{"branch": 2, "at": "q = (1/5, 0, 0)", "equivalent_wavevectors": 6, "frequency_cm-1": 19, "speed_km_per_s": 2.4, "lifetime_ps": 110, "percent_of_heat": 13.1}, {"branch": 3, "at": "q = (1/5, 0, 0)", "equivalent_wavevectors": 6, "frequency_cm-1": 36, "speed_km_per_s": 4.3, "lifetime_ps": 20, "percent_of_heat": 7.3}, {"branch": 3, "at": "q = (0, 1/5, 1/5)", "equivalent_wavevectors": 6, "frequency_cm-1": 48, "speed_km_per_s": 4.2, "lifetime_ps": 16, "percent_of_heat": 4.7}, {"branch": 3, "at": "q = (1/5, 0, 1/5)", "equivalent_wavevectors": 6, "frequency_cm-1": 45, "speed_km_per_s": 3.9, "lifetime_ps": 15, "percent_of_heat": 3.9}, {"branch": 1, "at": "q = (0, 0, 1/5)", "equivalent_wavevectors": 2, "frequency_cm-1": 15, "speed_km_per_s": 2.2, "lifetime_ps": 120, "percent_of_heat": 3.5}, {"branch": 2, "at": "q = (0, 0, 1/5)", "equivalent_wavevectors": 2, "frequency_cm-1": 15, "speed_km_per_s": 2.2, "lifetime_ps": 120, "percent_of_heat": 3.5}, {"branch": 2, "at": "q = (1/5, 0, 1/5)", "equivalent_wavevectors": 6, "frequency_cm-1": 24, "speed_km_per_s": 2.3, "lifetime_ps": 35, "percent_of_heat": 2.9}, {"branch": 1, "at": "q = (1/5, 0, 0)", "equivalent_wavevectors": 6, "frequency_cm-1": 16, "speed_km_per_s": 2.0, "lifetime_ps": 36, "percent_of_heat": 2.9}], "heat_capacity_weighted_anharmonic_linewidth_percent_of_frequency": 3.5, "cubic_forces_at_classical_thermal_displacements_percent_of_harmonic": 16, "four_phonon_percent_of_heat_carrying_phonons_scattering": 13, "tunnelling_percent_of_conductivity": 15}, "ground_state": {"method": "r²SCAN", "program": "dft", "energy_above_hull_meV_per_atom": 0, "magnetic_order": "none"}, "notes_on_the_results": {"notes": ["The conductivity would be 13% higher without four-phonon scattering, and unchanged in the relaxation-time approximation.", "Our own correction for the longest sound waves, which phono3py's mesh samples poorly, gives 17% of the conductivity.", "The grains' walls are taken to scatter every phonon. The conductivity in grains includes 0.41 W/(m K) of tunnelling, which was calculated again with the walls' scattering added to the modes' widths. The values by axis within one grain include tunnelling.", "Tunnelling isn't calculated again for the mean values without four-phonon scattering and with one isotope of each element, but is held at 0.41 W/(m K).", "By the fitted force constants, the lowest optical mode at Γ is 64 cm⁻¹, with 97% of its kinetic energy on Tl; and the lowest mode of the waves that double the cell, at q = (1/2, 0, 1/2), is 49 cm⁻¹, with 80% of its kinetic energy on Tl and 10% on Te. A mode can be low because its atoms are heavy, so these shares needn't show which atom is held most loosely.", "A separate calculation of its harmonic spectrum, by frozen waves, found no imaginary mode at its own wavevectors.", "The remaining notes are on the crystal's structure and ground state.", "In r²SCAN, a gap as narrow as this crystal's is often half the real one, or less."]}, "run_times": {"this_property": ["Drawing of randomly displaced supercells: 3 s on 4 vCPUs (AMD EPYC).", "r²SCAN single point, 78 runs: from 17 s (57 atoms, 3×3×3 k-mesh) to 78 s (95 atoms, 36 k-points) on 16 vCPUs (AMD EPYC), summing to 44 min.", "phono3py and FourPhonon, phonon Boltzmann transport with three-phonon scattering and randomly sampled four-phonon processes, after a fit of force constants to given forces (19 atoms, 375 three-phonon q-points): 3.1 min on 16 vCPUs (AMD EPYC).", "Together these used 13 vCPU-hours."]}}